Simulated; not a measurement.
{"formula": "MnTiO3", "space_group": "R-3", "property": "the electronic and static permittivities, Born charges and optical vibrations at Γ", "method": {"name": "the dielectric response, starting from the crystal as relaxed in HSEsol", "program": "our DFT code", "run_in": "HSEsol", "as_run": ["Our DFT code calculated the response to a field and the vibrations at Γ by perturbation theory in HSEsol, for the relaxed crystal, in its magnetic order. The force constants come from a coarser k-mesh than usual, on which soft polar vibrations come out too soft."], "by_quantity": ["birefringence: HSEsol, of the electrons alone, at long wavelengths; in size", "refractive index: HSEsol, of the electrons alone, at long wavelengths"], "in_general": "Perturbation theory gives the electronic permittivity and, except in most magnets, the Born charges. Where it can't take the ground state's functional, another stands in. Harmonic vibrations give the ions' part. Against measurements, r²SCAN's electronic permittivity was typically 5% off (HSE06's 2%), at worst 31% high or 66% low, and the top frequency 3%. Across 120 crystals, r²SCAN's static permittivity was typically 4% off below 20, and 21% above. Our DFT code gives the electrons' response and force constants. A repeat uses VASP. Our own scripts take slopes where runs give only forces or Berry phases, impose symmetry and sum rules, find the modes, and apply Gonze and Lee's formulas."}, "caution": "Some of these results are doubtful; see the notes after them.", "structure": {"cell": {"a": 5.082, "c": 14.139}, "sites": [["Mn", "6c", 0, 0, 0.1408], ["Ti", "6c", 0, 0, 0.3523], ["O", "18f", 0.0147, 0.3778, 0.9228]], "relaxed_in": "HSEsol", "starting_structure": "a measured one from the Crystallography Open Database"}, "values": {"electronic_permittivity": 5.12, "static_permittivity": 21.3, "refractive_index": 2.264, "birefringence": 0.163, "lowest_optical_vibration_at_Γ_in_cm⁻¹": 166, "highest_vibration_at_Γ_without_the_longitudinal_shift_in_cm⁻¹": 708, "highest_vibration_at_Γ_with_the_longitudinal_shift_in_cm⁻¹": 776}, "notes_on_the_results": {"notes": ["Our DFT code calculated the response to a field and the vibrations at Γ by perturbation theory in HSEsol, for the relaxed crystal, in its magnetic order. The force constants come from a coarser k-mesh than usual, on which soft polar vibrations come out too soft.", "Electronic permittivity ε∞, with the ions held: 5.37 in the plane of a and b and 4.64 along c, with a mean of 5.12. Well below the gap and above the vibrations, the mean gives a refractive index of 2.264, and the birefringence is 0.163, with the lower index for a field along c.", "Born charges in e, as means over directions: Mn +2.62, Ti +5.04 (principal values +3.63, +5.74 and +5.74), O −2.55 (principal values −3.77, −2.48 and −1.41).", "Static permittivity, with the ions free and the cell held: 23.8 in the plane of a and b and 16.3 along c, with a mean of 21.3. Of the 16.2 that the ions add to the mean, 6.50 comes from the vibration at 295 cm⁻¹ (kinetic energy 72% O and 25% Ti), 2.88 from that at 223 cm⁻¹ (55% Mn and 41% O) and 2.24 from that at 418 cm⁻¹ (91% O). The lowest vibration that adds 0.1 or more is at 212 cm⁻¹ (59% Mn, 23% Ti and 18% O), and adds 1.83. The polar vibrations' mean frequency, weighted by what each adds and taken over inverse squares, is 287 cm⁻¹.", "Optical vibrations at Γ, without the longitudinal shift, run from 166 to 708 cm⁻¹, and number 27. The lowest one's kinetic energy is 89% Mn, and the highest one's 95% O. With the field that a long polar wave brings, the highest frequency in any direction is 776 cm⁻¹, and that vibration's kinetic energy is 68% O and 29% Ti."]}, "run_times": {"this_calculation": ["Our DFT code, HSEsol DFPT Γ-point phonons with their ground state (10 atoms, 50 k-points, spin-polarised): 17 min on 16 vCPUs (Intel Xeon).", "Our DFT code, HSEsol single point (10 atoms, 50 k-points, spin-polarised): 25 s on 16 vCPUs (AMD EPYC).", "Our DFT code, HSEsol DFPT permittivity and Born charges with their ground state (10 atoms, 50 k-points, spin-polarised): 5.2 min on 16 vCPUs (AMD EPYC).", "Together these used 6.1 vCPU-hours."]}}